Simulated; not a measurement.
{"formula": "NiSn2F6", "space_group": "P-3", "property": "one free layer's structure and bands, and the energy to peel it off the crystal", "method": {"name": "r²SCAN+U+rVV10 (U = 2.4 eV on Ni), with HSE06 for the gap that is marked so", "program": "dft", "known_error": "Layers with moments or a Hubbard U are all but untested against measurement, and in our tests of r²SCAN+rVV10 on others its exfoliation energies lay within the wide scatter of measurements for three crystals and 35% under the one measurement for a fourth, the gaps of 11 monolayers were on average a fifth narrower than tunnelling spectra give on a substrate (which itself narrows them), and the ionisation energies of three dichalcogenides were within 0.15 eV of the usual values on a substrate, so that with the narrow gaps their affinities came out 0.4 to 0.6 eV too large, while wide-gap BN's ionisation energy was 1.5 eV too small. Those tests were all without HSE06."}, "notes": ["The gap is called direct or indirect in the zone of the layer's magnetic cell.", "X lies along the layer's a, and Y along its b.", "The layer's gap and levels depend on the Hubbard U, and on the program: in our tests on three such layers, two programs' gaps differed by 0.03 to 0.5 eV.", "The layer's other figures leave out spin–orbit coupling.", "The free layer keeps the order of spins that it has within the crystal, and no other was tried.", "The shortest contact between the crystal's layers is F–F.", "The layer was relaxed with about 14 Å of vacuum between its images, keeping its symmetry, and wasn't tested for distortions or unstable vibrations. Its cell is converged to about 0.3% by its stress, with any steps made between relaxations in fixed cells.", "The space group and the ground state are the bulk crystal's, as are the sizes of the errors in the later notes, though their warnings about the method hold for the layer too.", "The remaining notes are on the crystal's structure and ground state.", "In our tests on five chlorides and bromides, the gap in r²SCAN with a U was up to 1.5 eV too narrow. We have tested no fluoride, whose gap may be several eV too narrow.", "r²SCAN+U+rVV10 can choose the wrong magnetic order, or give one to a crystal that really has none."], "caution": "Some of these results are doubtful; see the notes after them.", "structure": {"free_layer": {"layer_group_in_its_standard_setting": "p-3", "cell": {"a": 5.834, "b": 10.104, "gamma": 90.01}, "columns": ["element", "x", "y", "height_Å", "moment_within_its_sphere_μB"], "atoms": [["Ni", 0.0, 0.0, 0.0, 1.75], ["Ni", 0.5, 0.5, 0.0, -1.75], ["Sn", 0.0, 0.3333, -0.628, 0.0], ["Sn", 0.5, 0.8333, -0.628, 0.0], ["Sn", 0.0, 0.6667, 0.628, 0.0], ["Sn", 0.5, 0.1667, 0.628, 0.0], ["F", 0.0581, 0.822, -0.878, 0.03], ["F", 0.2039, 0.5599, -0.878, -0.03], ["F", 0.238, 0.1181, -0.878, 0.03], ["F", 0.5581, 0.322, -0.878, -0.03], ["F", 0.7039, 0.0599, -0.878, 0.03], ["F", 0.738, 0.6181, -0.878, -0.03], ["F", 0.262, 0.3819, 0.878, -0.03], ["F", 0.2961, 0.9401, 0.878, 0.03], ["F", 0.4419, 0.678, 0.878, -0.03], ["F", 0.762, 0.8819, 0.878, 0.03], ["F", 0.7961, 0.4401, 0.878, -0.03], ["F", 0.9419, 0.178, 0.878, 0.03]], "relaxed_in": "r²SCAN+U+rVV10 (U = 2.4 eV on Ni)"}, "bulk_crystal": {"cell": {"a": 5.816, "c": 4.27}, "sites": [["Ni", "1a", 0, 0, 0], ["Sn", "2d", "1/3", "2/3", 0.1655], ["F", "6g", 0.1157, 0.3534, 0.7892]], "relaxed_in": "r²SCAN+U+rVV10 (U = 2.4 eV on Ni)", "starting_structure": "a calculated one from the Alexandria database"}}, "values": {"exfoliation_energy_meV_per_Å2": 20.8, "exfoliation_energy_meV_per_atom": 68, "layer_band_gap_eV": 3.95, "layer_gap_is_direct": null, "layer_least_direct_gap_eV": 3.97, "layer_least_direct_gap_at": "S", "layer_band_gap_hse06_eV": 4.94, "layer_band_gap_with_spin_orbit_eV": 3.94, "layer_ionisation_energy_eV": 7.27, "layer_electron_affinity_eV": 3.32, "layer_magnetic_order": "antiferromagnetic", "layer_thickness_between_outermost_nuclei_Å": 1.76, "layer_strain_when_freed_percent": 0.3, "layer_spacing_in_the_crystal_Å": 4.27, "shortest_contact_between_layers_Å": 3.07}, "ground_state": {"method": "r²SCAN+U+rVV10", "program": "dft", "energy_above_hull_meV_per_atom": 95, "magnetic_order": "antiferromagnetic", "kind_of_order_is_decided_in_this_method": false}, "notes_on_the_results": {"notes": ["The layer's gap comes out indirect, with its valence top at X and its conduction bottom at S, but by under 0.1 eV, too little for the method to settle.", "In HSE06, by the DFT code, at the same positions and without spin–orbit coupling, the layer's gap is 4.94 eV. The crystal's gap in HSE06 is 4.71 eV.", "In the DFT code's r²SCAN+U+rVV10, the layer's gap is 3.94 eV with spin–orbit coupling and 3.95 eV without. The run with the coupling was started with the spins along the layer's normal.", "The cell given is the layer's magnetic one, with 2 times the area of its chemical cell.", "The remaining notes are on the crystal's structure and ground state.", "Another structure of this formula, one from Alexandria in space group C2/c, lies 8 meV per atom below the crystal.", "The magnetic order is undecided, since the lowest states are too close to rank with confidence.", "The gap depends on the order: in r²SCAN+U+rVV10 and on the same k-points, another state, with a net moment of 2.0 μB per formula unit, has a gap that is 0.14 eV narrower."]}, "run_times": {"this_property": ["r²SCAN+U+rVV10 single point, 8 runs (18 atoms, spin-polarised): from 11 s (12 k-points, cell with vacuum) to 17 s (84 k-points) on 16 vCPUs (AMD EPYC), summing to 1.7 min.", "r²SCAN+U+rVV10 relaxation in a fixed cell, 5 runs (18 atoms, 12 k-points, spin-polarised, cell with vacuum): from 16 s (4 steps) to 24 s (5 steps) on 16 vCPUs (AMD EPYC), summing to 1.7 min.", "r²SCAN+U+rVV10 single point with band energies, 5 runs (18 atoms, spin-polarised, cell with vacuum): from 17 s (6 k-points, bands at 13 k-points) to 64 s (12 k-points, bands at 62 k-points) on 16 vCPUs (AMD EPYC), summing to 3.8 min.", "HSE06 single point with band energies (18 atoms, 6 k-points, bands at 6 k-points, spin-polarised, cell with vacuum): 58 s on 32 vCPUs (AMD EPYC).", "HSE06 single point with band energies (18 atoms, 36 k-points, bands at 3 k-points, spin-polarised): 44 s on 16 vCPUs (AMD EPYC).", "r²SCAN+U+rVV10+SOC single point with band energies (18 atoms, 6 k-points, bands at 13 k-points, cell with vacuum): 58 s on 16 vCPUs (AMD EPYC).", "Together these used 2.9 vCPU-hours."]}}